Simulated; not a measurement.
{"formula": "V6MoRh5", "space_group": "P2/m", "property": "magnetic ground state among collinear orders", "method": {"name": "r²SCAN", "program": "dft", "known_error": "On metals of V to Ni other than oxides and halides in our tests, it told rightly whether a magnet has a net moment or is an antiferromagnet in 82 of 96, made strong magnets' net moments 14% too large on average, and gave moments to 13 of 22 that have no magnetic order. Its competing phases and elements may have used any of our builds. Put on one zero, their energies agreed within 0.13 meV per atom in nine of ten, but about one magnetic run in fifty ended in another state."}, "notes": ["The moments are spins alone, and a site's is that within a sphere whose radius is about 0.4 of its atom's shortest bond.", "A label such as V1 counts that element's sites, in the structure's order.", "Plain r²SCAN's moments in the antiferromagnetic metals that we tested were about right where the measured ones are large, but 1 to 2 μB too high where those are about 2 μB or less. Plain r²SCAN also gives moments, small or large, to many metals that have no magnetic order."], "caution": "Some of these results are doubtful; see the notes after them.", "structure": {"cell": {"a": 4.403, "b": 5.748, "c": 6.664, "beta": 102.99}, "sites": [["V", "2i", 0, 0.2458, 0], ["V", "4o", 0.3775, 0.2505, 0.6469], ["Mo", "1d", 0.5, 0, 0], ["Rh", "1e", 0.5, 0.5, 0], ["Rh", "2m", 0.1072, 0, 0.3203], ["Rh", "2n", 0.1061, 0.5, 0.3148]], "relaxed_in": "r²SCAN", "starting_structure": "a calculated one from the Alexandria database"}, "values": {"magnetic_order": "antiferromagnetic", "kind_of_order_is_decided_in_this_method": false, "net_moment_μB_per_formula_unit": 0.0, "site_moments_μB": {"V1": [0.18, -0.18], "V2": [0.74, -0.74], "Rh1": [0.2, -0.2]}, "list_of_orders": [{"order": "spins opposed in all of the V2–V2 pairs at 2.39 Å, all at 2.87 Å and none at 2.89 Å (0.6 μB on only 2/3 of the V)", "energy_meV_per_magnetic_atom": -6.8}, {"order": "spins opposed in all of the V2–V2 pairs at 2.39 Å, none of the V1–V1 pairs at 2.82 Å, none of the V2–V2 pairs at 2.87 Å and none at 2.89 Å", "energy_meV_per_magnetic_atom": -5.7}, {"order": "spins opposed in all of the V2–V2 pairs at 2.39 Å, none at 2.87 Å and none at 2.89 Å (0.6 μB on only 2/3 of the V)", "energy_meV_per_magnetic_atom": -5.6}, {"order": "parallel spins (0.2 μB on only 1/3 of the V)", "energy_meV_per_magnetic_atom": 0}]}, "ground_state": {"method": "r²SCAN", "program": "dft", "energy_above_hull_meV_per_atom": 77}, "notes_on_the_results": {"notes": ["By their coarse meshes of k-points, the list's energies can be several meV off.", "The magnetic order is undecided, since the lowest states are too close to rank with confidence. One of them has a net moment of 0.4 μB per formula unit, and the values are for another. Spins are opposed in all of the V2–V2 pairs at 2.44 Å and in half at 2.87 Å. DFT often gives a metal weak moments that the real one lacks, so this one's may not be real.", "This is the lowest state found from 42 collinear starts. The list's distances and energies, per magnetic atom, are from rougher runs with fewer k-points, on the structure relaxed from parallel spins. The order that ends lowest has all of V2–V2 at 2.39 Å and all of V1–V1 at 2.82 Å opposed. With the two compared states relaxed and with the full k-points, this state lies 10.2 meV per magnetic atom below parallel spins. The list leaves out further states, from −5.5 up. The atoms that count as magnetic here are 2/3 of the V."]}}